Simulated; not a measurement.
{"formula": "Ag2CrO2(PO4)", "space_group": "C2/m", "property": "magnetic ordering temperature, exchange couplings and magnons", "method": {"name": "r²SCAN+U (U = 1 eV on Cr) fit to collinear orders' energies, with a classical Monte Carlo", "program": "The DFT code and UppASD 6.0.2", "known_error": "On oxides and fluorides with a U it was mostly too low, and came within a quarter of the measured ordering temperature for 7 of 9 in our first test but only 1 of 11 in a second, where it gave 0.1 to 2 times the measured one, and it was far too high for a ferromagnetic iodide."}, "notes": ["These values belong to the calculated collinear order, which may well not be the real one, and another order would have others.", "The couplings are from the energies of collinear orders, with the relaxed crystal held. 19 runs were made, in cells of up to 40 atoms. The k-meshes have 45 to 90 points.", "The model leaves out anisotropy, which can hold a collinear order against a small gain.", "The Curie–Weiss temperature is much rougher than an ordering temperature, and can have the wrong sign where couplings compete.", "A coupling's neighbours are the number of such pairs that an atom of its first site has, on average.", "With the same couplings, quantum spins S would have mean-field and Curie–Weiss temperatures (S + 1)/S times as large as these classical ones.", "With a U the couplings and magnons may still be too strong. Classical spins order too low, which can hide that in the temperature.", "The remaining notes are on the crystal's structure and ground state.", "r²SCAN+U can choose the wrong magnetic order, or give one to a crystal that really has none."], "caution": "Some of these results are doubtful; see the notes after them.", "structure": {"cell": {"a": 12.204, "b": 6.321, "c": 6.329, "beta": 91.32}, "sites": [["Ag", "8j", 0.1041, 0.2545, 0.1261], ["Cr", "4i", 0.1185, 0, 0.5791], ["P", "4i", 0.3458, 0, 0.3435], ["O", "4i", 0.0094, 0, 0.3038], ["O", "4i", 0.2123, 0, 0.7586], ["O", "4i", 0.2184, 0, 0.3237], ["O", "4i", 0.3937, 0, 0.1218], ["O", "8j", 0.116, 0.3044, 0.532]], "relaxed_in": "r²SCAN+U (U = 1 eV on Cr)", "starting_structure": "a calculated one from the Open Quantum Materials Database"}, "values": {"curie_temperature_K": null, "mean_field_temperature_K": null, "curie_weiss_temperature_K": 13, "model_keeps_the_order": false, "magnon_bandwidth_meV": null, "mean_spins_with_what_they_induce_μB": {"Cr": 1.0}, "chief_couplings": [{"pair": "Cr–Cr", "distance_Å": 3.04, "neighbours": 1, "J_meV": 2.81}, {"pair": "Cr–Cr", "distance_Å": 4.63, "neighbours": 2, "J_meV": 0.57}, {"pair": "Cr–Cr", "distance_Å": 6.12, "neighbours": 1, "J_meV": -0.45}, {"pair": "Cr–Cr", "distance_Å": 6.32, "neighbours": 2, "J_meV": -0.38}, {"pair": "Cr–Cr", "distance_Å": 6.32, "neighbours": 2, "J_meV": 0.07}, {"pair": "Cr–Cr", "distance_Å": 6.87, "neighbours": 4, "J_meV": 0.05}, {"pair": "Cr–Cr", "distance_Å": 6.92, "neighbours": 2, "J_meV": 0.12}]}, "ground_state": {"method": "r²SCAN+U", "program": "dft", "energy_above_hull_meV_per_atom": 61, "magnetic_order": "ferromagnetic", "kind_of_order_is_decided_in_this_method": false}, "notes_on_the_results": {"notes": ["They are fitted to E = −Σ J e·e over pairs of unit vectors, so a positive J favours parallel spins. There are 7 couplings, out to 6.9 Å, which take in those of longer bonds. The fit misses the energies by 0.03 meV per spin, where those energies span 4.4 meV per spin. One of the orders lies 0.30 meV per spin below the calculated order.", "All of one atom's couplings add up to: Cr +3.30 meV.", "Cooled in UppASD, the model ends in a spiral with a period of about 10.0 Å, 0.39 meV per spin below this order. That gain is 19.0% of the cooled state's energy. In that state the Cr–Cr pairs at 6.12 Å that are parallel in this order have a mean cosine of −1.00, and the Cr–Cr pairs at 6.32 Å that are parallel in this order have a mean cosine of −0.88.", "In a classical Monte Carlo (UppASD) the cooled state orders at 4.4 K, against 16 K in mean field. Since that state isn't the collinear order that was calculated, neither of its temperatures is given as a value.", "The remaining notes are on the crystal's structure and ground state.", "The magnetic order is undecided, since the lowest states are too close to rank with confidence.", "The gap depends on the order: in r²SCAN+U and on the same k-points, another state, with opposed spins and no net moment, has a gap that is 0.25 eV wider.", "In our tests on oxides of tetravalent or pentavalent Cr, so narrow a gap in r²SCAN with a U was typically a quarter of HSE06's. So it may be several times too narrow, though the only one that we could set against measurement was too wide."]}, "run_times": {"this_property": ["r²SCAN+U single point, 19 runs (spin-polarised): from 14 s (20 atoms, 90 k-points) to 71 s (40 atoms, 50 k-points) on 16 vCPUs (AMD EPYC), summing to 10 min.", "UppASD, classical Heisenberg Monte Carlo temperature scan with the model's ground state (2 spins and 14 couplings per cell, supercells of some thousands of spins): 75 s on 16 vCPUs (AMD EPYC).", "Together these used 3.1 vCPU-hours."]}}